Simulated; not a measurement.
{"title": "Diffusion of Nb through Ta₂C, by Ta vacancies", "series": ["Guests in Ta₂C, on the Ta site", "Nb in conducting carbides, on a metal's site"], "method": "Plane-wave PAW DFT in our DFT code, in a neutral periodic cell of the ideal crystal, of fixed size, at 0 K, with no zero-point energy or spin–orbit coupling. The learned potential PET-OMat-S 1.0 proposed starting structures, and gives none of the values. r²SCAN relaxed them with quicker settings: a 2×2×2 k-mesh, a smearing of 0.2 eV, coarser grids, larger cores for a host's late metals, and plane waves that fade out around 390 eV. r²SCAN's energies are single points at those structures, on a 6×6×6 mesh (interpolated from a coarser one) with that cutoff at 390 eV and a search for lower electronic and magnetic states, and are extrapolated from a smearing of 0.1 eV to none. PBEsol, RPBE and optB86b-vdW gave single points on the coarse mesh, with spin only where r²SCAN has moments and with those structures stretched to each one's own lattice, and take r²SCAN's correction for the mesh. Tantalum has 13 valence electrons.", "search": "The potential found 17 forms and tried 63 paths between them. r²SCAN then made 17 relaxations, screened the saddles that could matter by single points, and made 10 climbing-image elastic bands, from bent starts. No saddle's vibrations were calculated. The search allows one vacancy, within 5.5 Å of the guest, and at most one host atom on a wrong site, so it leaves out clusters of vacancies. This is diffusion through the perfect lattice, while in a real film grain boundaries are often much faster.", "definitions": "The migration barrier is the highest saddle of the lowest path found on which the guest can travel without end, over the defect's lowest form. The pair has to travel as a whole, so the vacancy must also get round the guest, or leave it and come back. A binding energy is positive where the two attract. The activation energies are the highest saddle over the lone guest on its site, with and without the cost of making the vacancy, and hold at low temperature while few guests are paired. But where a vacancy costs less than the binding energy, most guests on these sites are paired in equilibrium, so the one with equilibrium vacancies counts from the pair, and equals the migration barrier. Clusters aren't allowed for. A guest that prefers another sort of site has to pay that difference too. A removed host atom goes to a reservoir at either of two limits. Each is where the host meets that pure element (body-centred cubic Ta; diamond) or, if that comes first, where the other element's vacancies cost nothing. Each method has its own limits, which are named as in r²SCAN. These are outer bounds, which ignore antisites, the host's other compounds and any that the guest would form. A relaxation volume is by how much the defect would swell the crystal at a fixed shape (which the bulk modulus also assumes), and directions are on the conventional cell's three axes.", "known_errors": "Against measurements, the main method's activation energies with equilibrium vacancies, taken at a pure element's chemical potential or midway between the two and not at these records' narrower limits, were 51% off on average (2.25 eV, and at worst 101% too high, for Mo in MoSi₂) for 10 cases in TiC, ZrC, NbC, NiAl, MoSi₂, TiSi₂, CoSi₂ and TiN, and 9 were too high. That misses our mark for the values. The other functionals erred alike. The cell's size and the search's limits explain a part. The rest, which wasn't tested, is probably that real samples are off stoichiometry, and diffuse by clusters of defects or along boundaries. So diffusion in a real film may be many decades faster. The barrier wasn't checked apart from the other terms. In tests, a final mesh 1.6 times as dense moved 9 barriers by 0.01 eV on average (0.4% of their size, and 0.03 eV at most), and 21 vacancies' formation energies by 0.03 eV on average (1.4% of their size, and 0.13 eV at most). Cells of twice the size moved 14 barriers by 0.09 eV on average (3.0% of their size, and 0.39 eV at most), and 12 vacancies' formation energies by 0.07 eV on average (2.3% of their size, and 0.29 eV at most). VASP in our DFT code's place moved 7 barriers by 0.01 eV on average (0.3% of their size, and 0.02 eV at most), and 4 vacancies' formation energies by 0.01 eV on average (0.3% of their size, and 0.02 eV at most). The search can miss a lower path or form. Of 53 routes that a test searched again, twice as hard and with other potentials, 4 ended with a saddle or a resting form over 0.1 eV lower, and 2 with one that much higher, by up to 23% of the barrier. Binding energies are less sure in proportion. The denser mesh moved 7 of them by 0.03 eV on average (9% of their size, and 0.06 eV at most), and the larger cells moved 10 by 0.04 eV (10%, and 0.14 eV at most).", "host": {"name": "Ta₂C", "structure": "anti-CdI₂ type", "space_group": "P-3m1 (164)", "r²SCAN lattice constants, Å": [3.11, 3.11, 4.942], "r²SCAN bulk modulus, GPa": 270, "supercell": "108 sites, at least 11.85 Å from their images", "formation energy, eV per atom": {"r²SCAN": -0.73, "PBEsol": -0.67, "RPBE": -0.66, "optB86b-vdW": -0.66}, "r²SCAN mean Bader charges, e": {"Ta": 1.0, "C": -2.01}, "r²SCAN chemical potentials, in eV from the pure elements'": {"Ta-rich": {"Ta": 0.0, "C": -2.19}, "C-rich": {"Ta": -1.1, "C": 0.0}}}, "values": {"migration barrier, eV": {"r²SCAN": 3.18, "PBEsol": 3.18, "RPBE": 3.07, "optB86b-vdW": 3.03}, "vacancy's formation energy, eV": {"against pure Ta": {"r²SCAN": 5.46, "PBEsol": 5.68, "RPBE": 5.16, "optB86b-vdW": 5.49}, "Ta-rich": {"r²SCAN": 5.46, "PBEsol": 5.68, "RPBE": 5.16, "optB86b-vdW": 5.49}, "C-rich": {"r²SCAN": 4.36, "PBEsol": 4.68, "RPBE": 4.17, "optB86b-vdW": 4.5}}, "activation energy with equilibrium vacancies, eV": {"Ta-rich": {"r²SCAN": 8.58, "PBEsol": 8.79, "RPBE": 8.17, "optB86b-vdW": 8.46}, "C-rich": {"r²SCAN": 7.48, "PBEsol": 7.79, "RPBE": 7.18, "optB86b-vdW": 7.46}}, "binding energy of the lowest pair, eV": {"r²SCAN": 0.06, "PBEsol": 0.07, "RPBE": 0.06, "optB86b-vdW": 0.07}, "activation energy at a fixed concentration of vacancies, eV": {"r²SCAN": 3.12, "PBEsol": 3.1, "RPBE": 3.01, "optB86b-vdW": 2.96}, "r²SCAN binding energy of a pair 5.34 Å apart, eV": 0.0, "the path's highest hop that moves the guest": {"in which": "the guest moves 2.98 Å", "its top over the lowest pair, eV": {"r²SCAN": 2.64, "PBEsol": 2.73, "RPBE": 2.61, "optB86b-vdW": 2.58}}, "directions": "That barrier is for travel within the (0 0 1) plane or any equivalent. A vacancy that goes further than 5.5 Å from the guest wasn't tried, and might open more directions at that barrier."}, "rates": {"about": "Each is log₁₀ of a rate in s⁻¹, as ν exp(−E/kT) with that functional's energy. ν is 3 THz, the frequency in a sine-shaped well of the limiting hop's r²SCAN height, length and mass. That leaves out the entropy and the number of equivalent hops, which can add two or more decades, and an error of 0.1 eV is 0.75 decades at 400 °C.", "one pair's passages over the highest saddle": {"100 °C": {"r²SCAN": -30.5, "PBEsol": -30.4, "RPBE": -29.0, "optB86b-vdW": -28.5}, "400 °C": {"r²SCAN": -11.3, "PBEsol": -11.3, "RPBE": -10.5, "optB86b-vdW": -10.2}, "800 °C": {"r²SCAN": -2.5, "PBEsol": -2.4, "RPBE": -2.0, "optB86b-vdW": -1.7}}}, "the lowest form, in r²SCAN": {"form": "The guest is on a site of Ta, 0.02 Å from its centre. Empty site: Ta (3.0 Å from the guest).", "guest's nearest atoms' distances, Å": {"C": [2.2, 2.21, 2.21]}, "guest's moment, μB": 0.0, "relaxation volume, Å³": -2.1, "atoms around the guest (x y z from it, Å)": "C -1.56 -0.90 1.26; C -0.01 1.80 1.28; C 1.55 -0.91 1.28; Ta 0.03 -1.78 -2.44; Ta -1.53 0.91 -2.44; Ta -1.56 0.89 2.51; Ta -0.01 -1.80 2.51; Ta 1.54 0.89 2.53; Ta -1.56 2.68 0.01; Ta 1.55 -2.69 0.02; Ta 1.55 2.69 0.03; Ta 3.11 -0.01 0.03; Ta -1.56 -2.70 0.01; Ta -3.12 0.00 0.01"}, "the highest saddle, in r²SCAN": {"on a hop in which": "an atom of Ta moves 3.01 Å", "that atom's nearest atoms' distances, Å": {"Ta": [2.74, 2.75, 2.76, 2.76, 3.37, 3.37, 3.39], "C": [2.87, 2.88, 2.88, 2.89], "Nb": [3.39]}, "guest's nearest atoms' distances, Å": {"C": [2.13, 2.21, 2.23]}, "guest's moment, μB": 0.0, "relaxation volume, Å³": -2.5, "atoms around the guest (x y z from it, Å)": "C -1.53 -0.84 1.22; C 1.60 -0.87 1.25; C 0.06 1.84 1.26; Ta -1.51 0.87 -2.43; Ta 0.14 -1.74 -2.47; Ta 0.01 -1.76 2.47; Ta 1.61 0.95 -2.43; Ta 1.56 -2.66 0.02; Ta -1.50 0.97 2.52; Ta -3.09 0.12 0.04; Ta 1.61 0.92 2.50; Ta -1.49 2.74 0.00; Ta 3.16 0.03 0.01; Ta 1.62 2.73 0.01; Ta -2.28 -2.20 -1.22"}, "path": {"about": "Energies here are r²SCAN's with the quicker settings, over form A, which is the lowest with the final ones. These hops can be repeated without end, and each round advances the guest by 1.56 Å along [1 0 0] on average.", "forms": {"A": {"energy, eV": 0.0, "form": "The guest is on a site of Ta, 0.02 Å from its centre. Empty site: Ta (3.0 Å from the guest)."}, "B": {"energy, eV": 0.08, "form": "The guest is on a site of Ta, 0.07 Å from its centre. Empty site: Ta (3.0 Å from the guest)."}, "C": {"energy, eV": 0.08, "form": "The guest is on a site of Ta, 0.01 Å from its centre. Empty site: Ta (4.3 Å from the guest)."}}, "hops": [{"from": "A", "to": "B", "in which": "an atom of Ta moves 3.04 Å", "top, eV": 3.2}, {"from": "B", "to": "C", "in which": "an atom of Ta moves 3.01 Å", "top, eV": 3.23}, {"from": "C", "to": "B", "in which": "an atom of Ta moves 3.01 Å", "top, eV": 3.23}, {"from": "B", "to": "A", "in which": "an atom of Ta moves 3.04 Å", "top, eV": 3.2}, {"from": "A", "to": "A", "in which": "the guest moves 2.98 Å", "top, eV": 2.69}]}, "run_times": ["r²SCAN relaxation of the perfect supercell, in our DFT code (108 atoms): 64 s on 16 vCPUs (AMD EPYC).", "r²SCAN single points at the full cutoff, on the fine mesh with a search for lower electronic states, and on the coarse mesh, in our DFT code, 2 runs (107 to 108 atoms): 641 to 657 s each on 16 vCPUs (AMD EPYC).", "single points in PBEsol, RPBE, optB86b-vdW, in our DFT code, 2 runs (107 to 108 atoms): 102 to 114 s each on 8 vCPUs (AMD EPYC).", "relaxations of a reference crystal or molecule in each functional, in our DFT code, 8 runs (1 to 8 atoms): 4 to 23 s each on 8 vCPUs (AMD EPYC).", "a search for forms and paths with the learned potential PET-OMat-S 1.0, which only proposes structures (107 atoms): 375 s on 8 vCPUs (AMD EPYC).", "a stretch of the search for the lowest path, which is many r²SCAN relaxations and elastic bands, in our DFT code (107 atoms): 244 s on one H100.", "r²SCAN single points at the full cutoff, on the fine mesh with a search for lower electronic states, and on the coarse mesh, in our DFT code, 8 runs (107 to 108 atoms): 30 to 39 s each on one H100.", "single points in PBEsol, RPBE, optB86b-vdW, in our DFT code, 2 runs (107 to 108 atoms): 18 to 32 s each on one H100.", "a search for single sites' forms with the learned potential PET-OMat-S 1.0, which only proposes structures, 2 runs (107 to 108 atoms): 41 to 214 s each on 4 vCPUs (AMD EPYC, Intel Xeon).", "r²SCAN relaxations of one site, in our DFT code, 2 runs (107 to 108 atoms): 220 to 250 s each on 8 vCPUs (AMD EPYC, AMD EPYC 9755)."]}